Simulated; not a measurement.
{"formula": "C8H6ClF3N2O4", "space_group": "P-1", "property": "orbital make-up of the electronic states", "method": {"name": "r²SCAN+rVV10, with Löwdin's projections of the states", "program": "our DFT code", "known_error": "In our tests on 61 crystals, our DFT code and VASP agreed within 0.05 eV on a centre and 1 point on a share nine times in ten, but another choice of orbitals often changes a share by 10 to 60% of itself, and typically moves a centre by 0.1 eV, or by 0.3 for an early metal's d and 0.7 for a metal's p."}, "notes": ["Our DFT code projects the states on free atoms' orbitals, made orthogonal by Löwdin's method, and our own script averages over energy, so counts and shares are approximate.", "A shell's centre is the mean energy of the middle 80% of its filled states, over all its element's atoms, and its marks are the means around their 10% and 90% points. Its count includes its share of the bonds, so a formally empty shell has one too.", "Energies are from the valence-band top, and states are counted down to −12 eV. A shell may have gaps between its marks, so its centre is a mean and needn't be a level. Weight in a distant band can pull a mark far out, and the centre too.", "The shares of the highest filled and the lowest empty state are means over any states that are degenerate with them. Those within 0.3 eV can differ, since a flatter band nearby can outweigh that state.", "The rest of the states lies in shells that aren't named, such as most elements' outer s, or in no orbital, as between the atoms.", "The remaining notes are on the crystal's structure and ground state.", "In a crystal of molecules, the gap in r²SCAN+rVV10 was typically 35 to 45% narrower than by G₀W₀ in our tests."], "caution": "Some of these results are doubtful; see the notes after them.", "values": {"filled_shells": {"C 2p": {"electrons_per_atom": 2.5, "centre_eV": -4.94, "lower_mark_eV": -10.0, "upper_mark_eV": -0.4}, "H 1s": {"electrons_per_atom": 0.6, "centre_eV": -6.24, "lower_mark_eV": -10.9, "upper_mark_eV": -2.9}, "O 2p": {"electrons_per_atom": 4.7, "centre_eV": -3.56, "lower_mark_eV": -8.3, "upper_mark_eV": -1.2}, "N 2p": {"electrons_per_atom": 3.6, "centre_eV": -6.76, "lower_mark_eV": -11.3, "upper_mark_eV": -2.5}, "Cl 3p": {"electrons_per_atom": 1.4, "centre_eV": -8.08, "lower_mark_eV": -8.5, "upper_mark_eV": -6.3}, "F 2p": {"electrons_per_atom": 5.1, "centre_eV": -6.29, "lower_mark_eV": -10.0, "upper_mark_eV": -4.5}}, "shares_within_0.3_eV_of_the_valence_band_top_percent": {"C 2p": 88, "N 2p": 10, "O 2p": 1, "F 2p": 1, "the rest": 1}, "shares_within_0.3_eV_of_the_conduction_band_bottom_percent": {"C 2p": 64, "N 2p": 27, "F 2p": 4, "the rest": 4}, "shares_of_the_highest_filled_state_percent": {"C 2p": 85, "N 2p": 13, "O 2p": 1, "the rest": 1}, "shares_of_the_lowest_empty_state_percent": {"C 2p": 66, "N 2p": 25, "F 2p": 4, "the rest": 5}}, "structure": {"cell": {"a": 7.201, "b": 8.843, "c": 9.148, "alpha": 62.73, "beta": 81.31, "gamma": 77.79}, "sites": [["C", "2i", 0.2194, 0.3004, 0.4492], ["C", "2i", 0.2373, 0.2097, 0.3424], ["C", "2i", 0.2325, 0.1742, 0.9706], ["C", "2i", 0.2427, 0.1617, 0.1264], ["C", "2i", 0.2505, 0.0199, 0.9617], ["C", "2i", 0.2676, 0.002, 0.2665], ["C", "2i", 0.2791, 0.8599, 0.1013], ["C", "2i", 0.2882, 0.847, 0.2566], ["H", "2i", 0.2058, 0.4169, 0.106], ["H", "2i", 0.2109, 0.2975, 0.8631], ["H", "2i", 0.2426, 0.0207, 0.8443], ["H", "2i", 0.2817, 0.952, 0.5201], ["H", "2i", 0.2937, 0.7436, 0.0862], ["H", "2i", 0.3075, 0.7243, 0.3645], ["O", "2i", 0.1656, 0.623, 0.9363], ["O", "2i", 0.1874, 0.6522, 0.6637], ["O", "2i", 0.3445, 0.823, 0.7255], ["O", "2i", 0.4565, 0.5226, 0.8253], ["N", "2i", 0.226, 0.2864, 0.1805], ["N", "2i", 0.262, 0.0391, 0.3989], ["Cl", "2i", 0.2897, 0.6527, 0.7877], ["F", "2i", 0.0919, 0.2388, 0.5759], ["F", "2i", 0.1649, 0.469, 0.3628], ["F", "2i", 0.3849, 0.2747, 0.5147]], "relaxed_in": "r²SCAN+rVV10", "starting_structure": "a measured one from the Crystallography Open Database"}, "ground_state": {"method": "r²SCAN+rVV10", "program": "our DFT code", "energy_above_hull_meV_per_atom": 521, "magnetic_order": "none"}, "notes_on_the_results": {"notes": ["What a shell has below the lowest energy that is counted, as in the 2s bands of N, O and F, is left out, so its count can be short. That limit may run through a band here, so the marks and centres of C 2p, H 1s and N 2p may depend on it.", "The remaining notes are on the crystal's structure and ground state.", "Its volume ends 9% smaller than in the measured structure from which it began. The calculation leaves out thermal and zero-point expansion."]}, "run_times": {"this_property": ["Our DFT code, r²SCAN+rVV10 single point with density of states (48 atoms, 48 k-points, 392-point k-mesh for the density of states): 3.5 min on 16 vCPUs (Intel Xeon)."]}}